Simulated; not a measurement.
{"formula": "AuHf4N3", "space_group": "P6_3/mmc", "property": "Mössbauer parameters", "of": {"nucleus": "197Au"}, "method": {"name": "r²SCAN", "program": "dft", "known_error": "Those of linear gold(I) were 11 to 38% too small, and those of square-planar gold(III) up to 1.9 mm/s off, most of all where the measured one is near zero."}, "notes": ["Spin–orbit coupling is left out, which can move the gradients at and beside Au and Hf. In our tests it moved some heavy elements' by next to nothing, and Bi's in Bi₂Se₃ by over half.", "The line was fitted to shifts from −1.47 to +2.45 mm/s, so one outside that range may be further off."], "structure": {"cell": {"a": 3.223, "c": 24.354}, "sites": [["Au", "2c", "1/3", "2/3", 0.25], ["Hf", "4e", 0, 0, 0.1584], ["Hf", "4f", "1/3", "2/3", 0.0549], ["N", "2a", 0, 0, 0], ["N", "4f", "1/3", "2/3", 0.6064]], "relaxed_in": "r²SCAN", "starting_structure": "a calculated one from the Open Quantum Materials Database"}, "values": {"sites": {"Au": {"isomer_shift_mm_per_s": null, "quadrupole_splitting_mm_per_s": -5.53, "Vzz_1e21_V_per_m2": -52.1, "asymmetry": 0, "Vzz_axis": "along c"}}}, "ground_state": {"method": "r²SCAN", "program": "dft", "energy_above_hull_meV_per_atom": 67, "magnetic_order": "none"}, "notes_on_the_results": {"notes": ["The parameters are for atoms at rest. Velocities are for the γ ray of 77.3 keV. The splitting has the sign of eQVzz, for the ground level's tabulated quadrupole moment Q of +547 mb (Stone, IAEA, INDC(NDS)-0833, 2021).", "At Au the isomer shift comes out as +5.16 mm/s.", "By Löwdin's projections in the DFT code, Au's d orbitals hold 9.52 electrons, and dxy + dx²−y² − (dxz + dyz)/2 − dz² is +0.09, with z along the axis of Vzz. These counts move charge from anions to cations, so they compare only between sites with like neighbours, and to about 0.03 electron. A positive imbalance makes Vzz more positive, but uneven p orbitals, which aren't counted, often outweigh it.", "The isomer shift is against a source in Pt, from the density at the nucleus by a straight line that is fitted to the measured shifts of 12 sites. It misses those by nearly a fifth of their range, so the shift isn't given as a value."]}, "run_times": {"this_property": ["r²SCAN single point with electric field gradients (16 atoms, 1,200 k-points): 1.9 min on 4 vCPUs (Intel Xeon).", "r²SCAN single point with electric field gradients on a coarser k-mesh as a check (16 atoms, 450 k-points): 78 s on 4 vCPUs (Intel Xeon).", "r²SCAN single point (16 atoms, 450 k-points): 68 s on 4 vCPUs (Intel Xeon).", "Together these used 17 vCPU-minutes."]}}